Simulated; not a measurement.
{"formula": "TiTaPdCu", "space_group": "P4mm", "property": "orbital make-up of the electronic states", "method": {"name": "r²SCAN, with Löwdin's projections of the states", "program": "our DFT code", "known_error": "In our tests on 61 crystals, our DFT code and VASP agreed within 0.05 eV on a centre and 1 point on a share nine times in ten, but another choice of orbitals often changes a share by 10 to 60% of itself, and typically moves a centre by 0.1 eV, or by 0.3 for an early metal's d and 0.7 for a metal's p."}, "notes": ["Our DFT code projects the states on free atoms' orbitals, made orthogonal by Löwdin's method, and our own script averages over energy, so counts and shares are approximate.", "A shell's centre is the mean energy of the middle 80% of its filled states, over all its element's atoms, and its marks are the means around their 10% and 90% points. Its count includes its share of the bonds, so a formally empty shell has one too.", "Energies are from the Fermi level, and states are counted down to −12 eV, or −17 for Ti 3d and Ta 5d. A shell may have gaps between its marks, so its centre is a mean and needn't be a level. Weight in a distant band can pull a mark far out, and the centre too.", "Densities of states are of both spins, and are converged to about 5%, except beside narrow peaks and in dips. Those at the Fermi level are averaged over about 0.1 eV, so beside a steep edge they take in its tail.", "The rest of the states lies in shells that aren't named, such as most elements' outer s, or in no orbital, as between the atoms. Most metals' empty p shells aren't projected on, so their neighbours' counts and shares take in part of that weight.", "These states are calculated without spin–orbit coupling, which would split Ta 5d."], "values": {"filled_shells": {"Ti 3d": {"electrons_per_atom": 2.8, "centre_eV": -1.99, "lower_mark_eV": -4.5, "upper_mark_eV": -0.5}, "Ta 5d": {"electrons_per_atom": 4.1, "centre_eV": -2.37, "lower_mark_eV": -4.9, "upper_mark_eV": -0.7}, "Pd 4d": {"electrons_per_atom": 9.3, "centre_eV": -3.77, "lower_mark_eV": -5.2, "upper_mark_eV": -2.0}, "Cu 3d": {"electrons_per_atom": 9.6, "centre_eV": -3.62, "lower_mark_eV": -4.8, "upper_mark_eV": -2.4}}, "states_at_the_fermi_level_per_eV_per_atom": 0.54, "mean_states_per_eV_per_atom_in_ranges_from_the_fermi_level": {"−1.5 to 0 eV": 0.74, "−0.3 to 0 eV": 0.5, "0 to 0.3 eV": 0.65, "0 to 1.5 eV": 0.85}, "shares_at_the_fermi_level_percent": {"Ta 5d": 33, "Ti 3d": 25, "Pd 4d": 7, "Cu 3d": 4, "the rest": 31}, "states_at_the_fermi_level_per_eV_per_atom_of_its_element": {"Ti 3d": 0.53, "Ta 5d": 0.71, "Pd 4d": 0.15, "Cu 3d": 0.085}}, "structure": {"cell": {"a": 3.165, "c": 6.056}, "sites": [["Ti", "1a", 0, 0, 0], ["Ta", "1b", 0.5, 0.5, 0.2917], ["Pd", "1b", 0.5, 0.5, 0.7637], ["Cu", "1a", 0, 0, 0.5271]], "relaxed_in": "r²SCAN", "starting_structure": "a calculated one from the Alexandria database"}, "ground_state": {"method": "r²SCAN", "program": "our DFT code", "energy_above_hull_meV_per_atom": 64, "magnetic_order": "none"}, "notes_on_the_results": {"notes": ["Within 1.5 eV of the Fermi level the density of states, per eV and atom and averaged over about 0.1 eV, is highest (1.90) at −1.45 eV. It stays above half of that from −1.78 to −1.18 eV, which reaches beyond those 1.5 eV. Within 1.5 eV of the Fermi level it is lowest (0.47) at −0.95 eV."]}, "run_times": {"this_property": ["Our DFT code, r²SCAN single point with density of states (4 atoms, 726 k-points, 4,851-point k-mesh for the density of states): 36 s on 4 vCPUs (AMD EPYC)."]}}